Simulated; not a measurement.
{"material": "amorphous SiO₂/largely crystalline HfO₂ with an oxide layer of 50% Sc and 50% Ta, at 10.9×10¹⁴ cations/cm²", "family": "thinner and thicker dipole layers between amorphous silica and largely crystalline hafnia", "design": {"dopant": "Ta", "codopant": "Sc", "share": 50, "cations": 12}, "added_cations_1e14_per_cm2": {"Sc": 5.44, "Ta": 5.44}, "method": "Learned potentials made this structure. NEP89 quenched the two films, and PET-MAD relaxed them, and then, with every mass set to 25 u, melted the middle of the stack at 5000 K, held it at 3200 K for 4.5 ps, cooled it to 1400 K in 9 ps and then to 100 K, and relaxed it. r²SCAN at 500 eV (PAW, Γ point, dipole correction) then relaxed it for up to 12 steps, towards 0.12 eV/Å. Atoms tagged 0 stayed where the potentials put them, and those tagged 2 moved as one body. The undoped stacks' and crystalline oxides' values were calculated beforehand in the DFT code, with the same PAW files. A threshold shift is the vacuum step of a blank, which is the same stack with a layer of HfO₂, less this stack's. The blank's layer has as many cations as this one. What HSE06 adds to the blank is taken from a blank with eight. No cell was tested for whether bonds still join the silica to the hafnia.", "check_against_measurements": "At this dose the method failed its check. With La, Al and Y, mean shifts from the blank were 0.37 V off, where predicting no shift gives 0.29, though the three came out in the measured order. From the stack with no layer, which wasn't the check's zero, they were 0.20 V off. The measured values were interpolated or scaled from other doses, and the other elements and quantities are unchecked at this one. Measured with Sc alone, in other stacks: −0.05 V for a whole film of its oxide, with fixed charge taken out (Adachi et al., ECS Transactions 11(4), 157, 2007). Measured with Ta alone, in other stacks: about +0.1 V from a cap of unknown dose (Sato et al., VLSI Symposium 2008).", "limits": "There is no silicon channel, gate metal or fixed charge, and the layer was put at the interface by hand. The potentials have no explicit long-range electrostatics. PET-MAD's energies favour large dipoles more than r²SCAN's do, so it probably exaggerates differences between layers. The slab's free faces can set its gap. The melt's height is fixed by an assumed volume for each oxide, which the added thickness mostly repeats.", "note": "This is one small glass. Its step scatters from glass to glass by 0.6 to 1.2 V, depending on the layer, so only the mean of many is a prediction. A state's shares are as the DFT code divides it among the atoms, and another division would give other shares.", "zero_of_the_shifts": "The blank only adds HfO₂ to HfO₂, which should shift nothing, yet its vacuum step lies 0.41 ± 0.05 V from that of the stack with no layer, for an unknown cause. So the zero of these shifts is unsure by about that much, and those from the blank were mostly more negative than the measured ones. This layer's mean shift is negative from the blank and positive from the stack with no layer, so the calculation doesn't show which way it moves a threshold.", "threshold_shift_of_all_cells_V": {"mean": -0.111, "standard_error": 0.075, "cells": 128, "mean_from_the_stack_with_no_layer": 0.299}, "r2SCAN": {"vacuum_step_hafnia_less_silica_eV": -1.786, "slab_gap_eV": 4.254, "highest_filled_state_shares": {"O": 0.94, "Si": 0.01, "Hf": 0.01, "Ta": 0.0, "Sc": 0.04}, "lowest_empty_state_shares": {"O": 0.37, "Si": 0.0, "Hf": 0.29, "Ta": 0.32, "Sc": 0.01}, "threshold_shift_V": -0.196, "largest_force_left_eV_per_angstrom": 0.202, "dopants": {"Sc": {"effective_coordination_number": 4.47, "oxygen_bond_angstrom": 2.038, "share_of_its_oxygens_on_Si": 0.29, "share_of_its_oxygens_on_Hf": 0.43}, "Ta": {"effective_coordination_number": 4.58, "oxygen_bond_angstrom": 1.909, "share_of_its_oxygens_on_Si": 0.2, "share_of_its_oxygens_on_Hf": 0.67}}, "Si_O_Si_bridges": 43, "oxygens_on_one_Si": 10, "O_O_bonds": 0}, "structure_from_the_learned_potentials": {"cell_angstrom": [10.5, 10.5, 30.0], "elements": "O O O O Si O Si O O O O O Si O O Si Si Si O Si Si O O O Si O Si O O Si O O O Si O O O O O Si Si O O Si O O O O O Si Si O O O O O O Si Si O Si O O O Si Si O O Si O O Si O O Hf Hf O O O O O O O O O Hf Hf O Hf O Hf Hf Hf Hf O O Hf O Hf O O O O O O O O Hf Hf O Hf Hf Hf O O O Hf O O O O O O Hf O Hf O O O O O O Hf Hf O O O Hf O O O O Hf Hf Ta O Sc O O Sc Ta O Sc O O O Sc O O Ta O O Ta O O O O Sc O Ta O O O O O Sc O O O Ta", "tags": "101100001101111010111001000011101101111100010001011101000000111001010010112112121122211212111222212212111212222211222221211211111212212111122212111111111111111111111111111111111111", "positions_angstrom": [[4.821, 9.922, 11.661], [8.443, 6.073, 7.549], [10.243, 5.89, 12.564], [4.236, 3.865, 15.498], [9.724, 2.888, 8.031], [2.887, 0.908, 7.735], [4.263, 3.494, 6.703], [10.034, 6.24, 5.54], [1.093, 9.239, 9.625], [0.441, 8.263, 11.865], [4.219, 4.968, 6.036], [9.609, 6.638, 10.087], [3.386, 1.839, 9.008], [3.562, 6.583, 10.746], [1.321, 4.46, 14.222], [7.697, 0.242, 5.56], [1.406, 2.81, 11.457], [8.454, 5.959, 5.916], [10.312, 2.802, 11.108], [1.239, 5.313, 12.876], [3.743, 6.421, 12.362], [3.634, 6.554, 7.898], [2.22, 6.694, 5.734], [10.178, 0.16, 11.273], [1.938, 1.7, 6.649], [7.77, 4.581, 5.326], [6.352, 8.117, 5.82], [4.83, 7.526, 5.676], [4.216, 4.899, 12.829], [5.092, 9.944, 10.053], [6.797, 6.0, 11.944], [3.028, 2.708, 5.947], [8.922, 8.885, 8.8], [8.998, 5.558, 9.001], [8.655, 2.882, 6.843], [9.186, 1.777, 9.136], [5.712, 6.239, 9.492], [2.277, 6.567, 13.009], [2.302, 2.213, 10.187], [9.354, 1.564, 10.74], [7.491, 9.409, 8.204], [9.236, 10.458, 5.117], [0.541, 7.594, 7.634], [0.961, 9.625, 11.186], [6.641, 9.567, 5.088], [3.904, 3.24, 8.295], [10.012, 4.357, 8.665], [6.647, 9.814, 9.556], [6.643, 8.289, 7.403], [4.286, 7.02, 9.338], [6.489, 5.274, 10.541], [2.301, 10.166, 11.851], [7.672, 0.173, 7.195], [8.511, 7.974, 12.269], [0.144, 10.117, 7.402], [0.609, 8.67, 5.233], [5.844, 3.1, 6.532], [0.024, 8.908, 8.482], [0.727, 7.261, 6.034], [7.322, 1.73, 5.008], [9.782, 7.141, 11.653], [1.744, 4.398, 11.615], [4.368, 8.645, 9.372], [1.306, 0.767, 5.477], [0.179, 10.134, 5.771], [3.678, 0.132, 12.636], [0.671, 2.4, 7.45], [7.806, 4.799, 9.774], [3.73, 6.478, 6.3], [7.495, 7.1, 5.274], [4.57, 0.912, 9.593], [7.357, 3.101, 5.915], [5.019, 6.955, 19.611], [5.582, 8.558, 17.675], [7.419, 7.132, 24.564], [9.014, 1.875, 19.526], [7.545, 5.445, 21.072], [8.567, 1.883, 24.991], [2.679, 3.454, 19.866], [8.893, 3.634, 23.178], [6.898, 3.282, 16.619], [7.502, 8.982, 21.051], [3.317, 5.379, 24.989], [0.92, 3.63, 22.986], [0.88, 8.882, 24.944], [6.436, 0.129, 20.896], [7.538, 2.057, 15.19], [8.568, 8.881, 24.992], [6.562, 7.267, 20.891], [6.168, 3.635, 22.979], [8.941, 5.48, 19.527], [3.875, 1.877, 19.382], [1.126, 7.217, 20.832], [7.42, 3.632, 24.565], [3.323, 8.886, 24.988], [6.127, 8.884, 24.933], [4.759, 8.885, 23.458], [0.932, 3.436, 16.5], [10.011, 8.883, 23.469], [3.322, 1.883, 24.988], [2.452, 0.962, 20.424], [3.639, 3.632, 23.171], [5.217, 3.582, 19.094], [2.211, 5.507, 21.14], [10.328, 3.698, 19.205], [3.643, 7.133, 23.178], [9.073, 1.711, 17.373], [4.758, 1.884, 23.458], [7.422, 0.131, 24.565], [0.878, 1.884, 24.946], [10.01, 1.884, 23.47], [2.172, 3.631, 24.568], [6.476, 3.624, 20.845], [8.034, 9.145, 16.956], [8.892, 7.136, 23.173], [6.122, 5.383, 24.936], [2.172, 7.132, 24.569], [6.169, 7.131, 22.977], [0.921, 7.135, 22.985], [4.983, 5.096, 21.341], [3.642, 0.135, 23.172], [10.212, 5.441, 21.25], [3.621, 1.576, 17.438], [2.177, 0.132, 24.57], [10.394, 0.266, 19.328], [3.706, 5.303, 19.75], [4.826, 7.395, 13.052], [7.905, 3.676, 19.306], [10.438, 1.907, 21.278], [0.875, 5.387, 24.937], [2.202, 8.99, 20.53], [8.565, 5.385, 24.988], [4.756, 5.382, 23.46], [1.004, 3.774, 20.864], [6.126, 1.885, 24.932], [0.114, 8.785, 16.806], [4.946, 8.93, 21.255], [7.464, 7.071, 17.067], [0.098, 6.97, 19.082], [8.895, 0.132, 23.179], [0.921, 0.132, 22.989], [6.17, 0.132, 22.979], [4.008, 8.665, 19.34], [10.006, 5.386, 23.464], [5.1, 3.288, 12.561], [7.271, 7.044, 14.931], [2.37, 4.662, 16.052], [5.066, 1.917, 21.215], [5.921, 5.83, 16.98], [2.911, 0.238, 16.137], [6.579, 10.141, 17.611], [5.745, 3.828, 10.896], [9.545, 3.696, 16.976], [6.772, 9.378, 13.391], [10.387, 8.861, 21.398], [6.27, 0.691, 16.139], [0.596, 2.511, 14.633], [8.053, 1.294, 11.637], [2.6, 7.038, 19.167], [6.748, 7.539, 13.255], [2.744, 9.12, 17.602], [4.083, 1.761, 12.387], [5.235, 4.137, 17.036], [8.84, 0.479, 14.604], [7.686, 7.058, 19.106], [6.472, 2.844, 13.688], [7.657, 1.86, 21.11], [9.81, 0.037, 16.421], [1.672, 6.518, 16.356], [1.327, 7.718, 17.645], [1.058, 0.772, 15.698], [5.064, 0.052, 19.211], [3.611, 10.431, 14.218], [8.856, 5.609, 17.358], [1.472, 2.069, 12.88], [8.436, 10.192, 12.777], [3.505, 4.868, 17.751], [7.524, 0.45, 19.076], [9.204, 3.158, 15.036], [0.91, 10.495, 20.853]]}, "structure_after_r2SCAN": {"cell_angstrom": [10.5, 10.5, 30.0], "elements": "O O O O Si O Si O O O O O Si O O Si Si Si O Si Si O O O Si O Si O O Si O O O Si O O O O O Si Si O O Si O O O O O Si Si O O O O O O Si Si O Si O O O Si Si O O Si O O Si O O Hf Hf O O O O O O O O O Hf Hf O Hf O Hf Hf Hf Hf O O Hf O Hf O O O O O O O O Hf Hf O Hf Hf Hf O O O Hf O O O O O O Hf O Hf O O O O O O Hf Hf O O O Hf O O O O Hf Hf Ta O Sc O O Sc Ta O Sc O O O Sc O O Ta O O Ta O O O O Sc O Ta O O O O O Sc O O O Ta", "tags": "101100001101111010111001000011101101111100010001011101000000111001010010112112121122211212111222212212111212222211222221211211111212212111122212111111111111111111111111111111111111", "positions_angstrom": [[4.882, 9.846, 11.568], [8.443, 6.073, 7.549], [10.144, 5.907, 12.442], [4.404, 3.591, 14.871], [9.724, 2.888, 8.031], [2.887, 0.908, 7.735], [4.263, 3.494, 6.703], [10.034, 6.24, 5.54], [1.137, 9.174, 9.597], [0.318, 8.338, 11.845], [4.219, 4.968, 6.036], [9.605, 6.655, 9.991], [3.408, 1.834, 8.977], [3.495, 6.709, 10.696], [1.204, 4.352, 13.92], [7.697, 0.242, 5.56], [1.424, 2.857, 11.317], [8.454, 5.959, 5.916], [10.296, 2.818, 11.148], [1.146, 5.326, 12.665], [3.65, 6.47, 12.3], [3.634, 6.554, 7.898], [2.22, 6.694, 5.734], [10.28, 0.211, 11.162], [1.938, 1.7, 6.649], [7.77, 4.581, 5.326], [6.352, 8.117, 5.82], [4.83, 7.526, 5.676], [4.09, 4.973, 12.746], [5.121, 9.936, 9.971], [6.68, 6.05, 11.858], [3.028, 2.708, 5.947], [8.928, 8.906, 8.811], [8.959, 5.527, 8.992], [8.655, 2.882, 6.843], [9.195, 1.787, 9.129], [5.636, 6.129, 9.454], [2.148, 6.594, 12.889], [2.275, 2.198, 10.086], [9.377, 1.574, 10.72], [7.491, 9.409, 8.204], [9.236, 10.458, 5.117], [0.541, 7.594, 7.634], [1.0, 9.618, 11.133], [6.641, 9.567, 5.088], [3.904, 3.24, 8.295], [10.012, 4.357, 8.665], [6.687, 9.833, 9.551], [6.643, 8.289, 7.403], [4.284, 7.022, 9.308], [6.402, 5.181, 10.533], [2.366, 10.102, 11.774], [7.672, 0.173, 7.195], [8.391, 7.956, 12.045], [0.144, 10.117, 7.402], [0.609, 8.67, 5.233], [5.844, 3.1, 6.532], [0.024, 8.908, 8.482], [0.727, 7.261, 6.034], [7.322, 1.73, 5.008], [9.714, 7.164, 11.54], [1.678, 4.465, 11.378], [4.436, 8.644, 9.259], [1.306, 0.767, 5.477], [0.179, 10.134, 5.771], [3.761, 0.084, 12.516], [0.671, 2.4, 7.45], [7.768, 4.775, 9.781], [3.73, 6.478, 6.3], [7.495, 7.1, 5.274], [4.585, 0.904, 9.559], [7.357, 3.101, 5.915], [5.091, 6.737, 19.103], [5.596, 8.35, 17.186], [7.455, 6.927, 24.065], [9.048, 1.707, 19.059], [7.595, 5.252, 20.65], [8.603, 1.677, 24.493], [2.75, 3.253, 19.395], [8.929, 3.428, 22.68], [6.935, 2.996, 16.316], [7.534, 8.793, 20.577], [3.353, 5.173, 24.49], [0.955, 3.424, 22.487], [0.916, 8.676, 24.445], [6.49, -0.066, 20.41], [7.742, 1.905, 14.868], [8.604, 8.675, 24.493], [6.591, 7.068, 20.42], [6.204, 3.429, 22.48], [8.992, 5.303, 19.11], [3.959, 1.692, 18.953], [1.2, 7.021, 20.355], [7.455, 3.427, 24.066], [3.359, 8.68, 24.489], [6.162, 8.678, 24.434], [4.795, 8.679, 22.96], [1.146, 3.231, 16.132], [10.046, 8.677, 22.971], [3.358, 1.677, 24.489], [2.466, 0.738, 19.841], [3.674, 3.427, 22.672], [5.286, 3.411, 18.659], [2.271, 5.3, 20.638], [10.403, 3.54, 18.74], [3.679, 6.928, 22.68], [9.157, 1.631, 16.951], [4.794, 1.679, 22.959], [7.458, -0.074, 24.066], [0.914, 1.678, 24.448], [10.046, 1.678, 22.972], [2.208, 3.426, 24.07], [6.54, 3.45, 20.388], [8.119, 8.919, 16.616], [8.927, 6.93, 22.674], [6.158, 5.178, 24.437], [2.208, 6.927, 24.07], [6.205, 6.926, 22.478], [0.957, 6.93, 22.486], [5.024, 4.914, 20.855], [3.678, -0.07, 22.673], [10.276, 5.239, 20.783], [3.907, 1.594, 16.969], [2.213, -0.073, 24.071], [10.431, 0.042, 18.76], [3.769, 5.105, 19.239], [4.699, 7.476, 13.018], [7.975, 3.498, 18.886], [10.484, 1.683, 20.76], [0.91, 5.181, 24.438], [2.234, 8.79, 20.044], [8.6, 5.18, 24.489], [4.792, 5.177, 22.962], [1.077, 3.586, 20.382], [6.162, 1.68, 24.433], [0.167, 8.513, 16.279], [4.983, 8.711, 20.763], [7.49, 6.846, 16.688], [0.168, 6.77, 18.618], [8.931, -0.073, 22.68], [0.957, -0.074, 22.49], [6.206, -0.074, 22.48], [4.08, 8.449, 18.845], [10.042, 5.18, 22.965], [5.028, 3.3, 12.782], [7.248, 6.933, 14.651], [2.475, 4.498, 15.507], [5.102, 1.713, 20.743], [6.021, 5.484, 16.613], [3.018, 0.122, 15.87], [6.637, 9.925, 17.151], [5.668, 3.811, 11.036], [9.773, 3.602, 16.608], [6.834, 9.419, 13.295], [10.422, 8.657, 20.889], [6.422, 0.476, 15.69], [0.627, 2.279, 14.339], [8.102, 1.221, 11.614], [2.675, 6.837, 18.69], [6.626, 7.587, 13.076], [2.765, 8.973, 17.203], [4.199, 1.691, 12.377], [5.285, 3.811, 16.599], [9.106, 0.381, 14.361], [7.754, 6.873, 18.711], [6.646, 2.839, 13.498], [7.695, 1.665, 20.652], [9.96, -0.149, 16.214], [1.775, 6.31, 15.93], [1.383, 7.518, 17.183], [1.164, 0.608, 15.485], [5.116, -0.156, 18.73], [3.708, 10.267, 14.07], [8.921, 5.439, 16.955], [1.669, 2.059, 12.684], [8.542, 10.051, 12.597], [3.574, 4.636, 17.224], [7.574, 0.294, 18.601], [9.318, 3.104, 14.712], [0.927, 10.283, 20.322]]}, "run_times": ["melt and quench of 2 cells with the learned potential PET-MAD, 64 runs (180 atoms): 2,666 to 7,675 s each on 4 vCPUs (AMD EPYC, Intel Xeon).", "r²SCAN relaxation, 128 runs (180 atoms): 144 to 955 s each on 16 vCPUs (AMD EPYC, Intel Xeon).", "HSE06 single point, 4 runs (180 atoms): 532 to 933 s each on 16 vCPUs (AMD EPYC)."]}